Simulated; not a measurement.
{"formula": "C7H15ClN2O4", "space_group": "P1", "property": "spin–orbit splittings at the band edges", "method": {"name": "r²SCAN with spin–orbit coupling", "program": "dft", "known_error": "In our tests on 11 semiconductors with no atom heavier than tellurium, r²SCAN's split-off energies were typically 5% under the measured ones (in Carrier and Wei, arXiv:cond-mat/0403409), while its gaps are usually too narrow, and its spin splittings have had only one test against measurement (Sakano et al., arXiv:1205.3005)."}, "notes": ["The bands, and so the gap, were made self-consistent with spin–orbit coupling, with no atom moved.", "Coordinates of k are in the reciprocal axes of the conventional cell.", "The remaining notes are on the crystal's structure and ground state.", "In a crystal of molecules, the gap in r²SCAN+rVV10 was typically 35 to 45% narrower than by G₀W₀ in our tests."], "caution": "The crystal's structure or ground state is in some doubt; see the notes after the results.", "structure": {"cell": {"a": 6.666, "b": 8.561, "c": 8.5, "alpha": 78.76, "beta": 84.92, "gamma": 81.86}, "sites": [["C", "1a", 0, 0, 0], ["C", "1a", 0.0147, 0.1749, 0.1984], ["C", "1a", 0.0719, 0.687, 0.7652], ["C", "1a", 0.0692, 0.0207, 0.3166], ["C", "1a", 0.195, 0.6404, 0.6171], ["C", "1a", 0.271, 0.3714, 0.8063], ["C", "1a", 0.3514, 0.492, 0.6665], ["C", "1a", 0.6133, 0.0554, 0.1954], ["C", "1a", 0.704, 0.1779, 0.0612], ["C", "1a", 0.7651, 0.9061, 0.245], ["C", "1a", 0.8973, 0.5229, 0.5536], ["C", "1a", 0.8965, 0.8588, 0.1014], ["C", "1a", 0.9566, 0.3675, 0.6688], ["C", "1a", 0.968, 0.5483, 0.8683], ["H", "1a", 0.0687, 0.2852, 0.6136], ["H", "1a", 0.13, 0.0468, 0.4223], ["H", "1a", 0.155, 0.2296, 0.1658], ["H", "1a", 0.1773, 0.7254, 0.8367], ["H", "1a", 0.1649, 0.977, 0.0042], ["H", "1a", 0.147, 0.5764, 0.4055], ["H", "1a", 0.1859, 0.9407, 0.2636], ["H", "1a", 0.2797, 0.7392, 0.5612], ["H", "1a", 0.3152, 0.3917, 0.9205], ["H", "1a", 0.3226, 0.2476, 0.7949], ["H", "1a", 0.4017, 0.4358, 0.5624], ["H", "1a", 0.4833, 0.5335, 0.705], ["H", "1a", 0.4842, 0.0151, 0.1515], ["H", "1a", 0.5571, 0.1093, 0.3001], ["H", "1a", 0.6522, 0.3002, 0.0782], ["H", "1a", 0.6577, 0.1642, 0.9452], ["H", "1a", 0.6824, 0.807, 0.3027], ["H", "1a", 0.7753, 0.5959, 0.6104], ["H", "1a", 0.8034, 0.5678, 0.8635], ["H", "1a", 0.7945, 0.8182, 0.0285], ["H", "1a", 0.8217, 0.3073, 0.7072], ["H", "1a", 0.834, 0.494, 0.4503], ["H", "1a", 0.8057, 0.9794, 0.4579], ["H", "1a", 0.9077, 0.2604, 0.254], ["H", "1a", 0.9571, 0.7893, 0.7291], ["H", "1a", 0.9587, 0.807, 0.4274], ["H", "1a", 0.9667, 0.0147, 0.8739], ["H", "1a", 1.0016, 0.5319, 0.9943], ["H", "1a", 0.9976, 0.2956, 0.9143], ["H", "1a", 1.0101, 0.757, 0.1418], ["O", "1a", 0.3215, 0.4537, 0.2333], ["O", "1a", 0.3117, 0.0416, 0.635], ["O", "1a", 0.3843, 0.7207, 0.223], ["O", "1a", 0.4701, 0.5971, -0.0049], ["O", "1a", 0.5119, 0.9588, 0.8596], ["O", "1a", 0.5819, 0.8296, 0.634], ["O", "1a", 0.6601, 0.5133, 0.2258], ["O", "1a", 0.6541, 0.0953, 0.6146], ["N", "1a", 0.0447, 0.3916, 0.8179], ["N", "1a", 0.0601, 0.6214, 0.4949], ["N", "1a", 0.8961, 0.9281, 0.3727], ["N", "1a", 0.9275, 0.1549, 0.0504], ["Cl", "1a", 0.4597, 0.5716, 0.1686], ["Cl", "1a", 0.5135, 0.9804, 0.6872]], "relaxed_in": "r²SCAN+rVV10", "starting_structure": "a measured one from the Crystallography Open Database"}, "values": {"r²SCAN_gap_without_the_coupling_eV": 5.32, "r²SCAN_gap_with_the_coupling_eV": 5.32, "valence_top_at": "zone-boundary point k = (0.5, 0, 0)", "conduction_bottom_at": "Γ", "valence_spin_splitting_meV": 0, "valence_spin_splitting_coefficient_α_eV_Å": "under 0.05", "conduction_spin_splitting_meV": 0, "conduction_spin_splitting_coefficient_α_eV_Å": "under 0.05"}, "ground_state": {"method": "r²SCAN+rVV10", "program": "dft", "energy_above_hull_meV_per_atom": 457, "magnetic_order": "none"}, "notes_on_the_results": {"notes": ["Without the coupling, neither edge is a threefold level that lies clear of the other bands, so no split-off energy is given.", "Spins at the valence edge: the band's two branches lie within 1 meV of each other. Near the zone-boundary point k = (0.5, 0, 0) they have no splitting that is linear in k, or one with a coefficient under 0.05 eV Å.", "Spins at the conduction edge: the band's two branches lie within 1 meV of each other. Near Γ they have no splitting that is linear in k, or one with a coefficient under 0.05 eV Å.", "The remaining notes are on the crystal's structure and ground state.", "The crystal's relaxation moved far from the starting structure.", "Its volume ends 6% smaller than in the measured structure from which it began. The calculation leaves out thermal and zero-point expansion."]}, "run_times": {"this_property": ["r²SCAN single point, 2 runs (58 atoms): 9 s (24 k-points) and 29 s (90 k-points) on 16 vCPUs (AMD EPYC).", "r²SCAN single point with band energies, 3 runs (58 atoms, 24 k-points): from 15 s (bands at 15 k-points) to 37 s (bands at 85 k-points) on 16 vCPUs (AMD EPYC), summing to 68 s.", "r²SCAN+SOC single point with band energies (58 atoms, 24 k-points, with a search for the band edges over many further k-points): 1.9 min on 16 vCPUs (AMD EPYC).", "Together these used 59 vCPU-minutes."]}}